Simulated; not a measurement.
{"formula": "Ba2BiIrO6", "space_group": "Fm-3m", "property": "plasma frequency and Fermi velocity", "method": {"name": "r²SCAN", "program": "The DFT code and BoltzTraP2 26.3.1", "known_error": "In our tests on 28 metals, its plasma frequencies missed the measured ones by 13% in the median and were mostly too high, most of all in the magnets Fe and FeSn, at 1.7 and 2.6 times the measured."}, "notes": ["BoltzTraP2 interpolated the bands from 752 irreducible k-points. The sums over the Fermi surface are at 300 K, without spin–orbit coupling. The plasma frequency is Drude's, unscreened. All electrons are taken to have one mean free path λ, which isn't calculated. Correlations that make electrons heavier are left out.", "These are the figures of the magnetic order that is given, and can change much with that order.", "The remaining notes are on the crystal's structure and ground state.", "Without a U, r²SCAN can turn an insulating oxide or halide with moments into a metal.", "The magnetic orders were compared without spin–orbit coupling, which is strong on Ir, and can change which is lowest.", "r²SCAN can give a metal moments that are too large, or that the real one lacks, and can choose the wrong order."], "caution": "The crystal's structure or ground state is in some doubt; see the notes after the results.", "structure": {"cell": {"a": 8.498}, "sites": [["Ba", "8c", 0.25, 0.25, 0.25], ["Bi", "4a", 0, 0, 0], ["Ir", "4b", 0.5, 0.5, 0.5], ["O", "24e", 0.2683, 0, 0]], "relaxed_in": "r²SCAN", "starting_structure": "a calculated one from the Materials Project"}, "values": {"plasma_frequency_eV": 0.91, "rms_fermi_velocity_1e5_m_per_s": 1.24, "resistivity_times_mean_free_path_1e-16_ohm_m2": 87.6, "spin_polarisation_of_current_percent": -100}, "ground_state": {"method": "r²SCAN", "program": "dft", "energy_above_hull_meV_per_atom": 26, "magnetic_order": "ferromagnetic"}, "notes_on_the_results": {"notes": ["The mean plasma frequency is 0.00 eV for the majority spin and 0.91 eV for the minority spin, which add in squares. In these sums the two spins have 0.00 and 0.31 states per eV and atom. With one relaxation time, the current's spin polarisation is 100%, in favour of the minority spin.", "The remaining notes are on the crystal's structure and ground state.", "Another structure of this formula, one from the Materials Project in space group P-1, lies 5 meV per atom below the crystal.", "The Ir ions lie on a symmetry axis and, by a rough count from the net moment, may have their d level partly filled. Uniform strains that split it led to no clearly lower state, but no run started from a Jahn–Teller distortion that alternates from ion to ion. So r²SCAN could have missed a gap that needs such a distortion, or an order of the orbitals or charges.", "Spin–orbit coupling takes the ground state's density of states at the Fermi level from 0.41 to 0.18 per eV per atom."]}, "run_times": {"this_property": ["r²SCAN single point with band energies (10 atoms, 8×8×8 k-mesh, bands at 29 k-points, spin-polarised): 16 s on 4 vCPUs (AMD EPYC).", "r²SCAN single point with band energies, 8 runs (10 atoms, 8×8×8 k-mesh, spin-polarised): from 14 s (bands at 56 k-points) to 31 s (bands at 320 k-points) on 16 vCPUs (AMD EPYC), summing to 3.0 min.", "BoltzTraP2, band interpolation and Boltzmann transport, 5 runs (10 atoms): from 3 s (4 bands, 29 irreducible k-points) to 13 s (4 bands, 752 irreducible k-points) on 4 vCPUs, summing to 29 s.", "Together these used 51 vCPU-minutes."]}}